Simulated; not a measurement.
{"title": "Co-reactant's ligand exchange, on α-cristobalite SiO₂(101) with 4.9 single silanols per nm²: first BMe₃ binds at O–H and loses Me as CH₄; and in this step NH₃ replaces the grafted group's Me with NH₂, releasing CH₄", "sort": "co-reactant's ligand exchange", "process": "Steps of this sort occur in a co-reactant's half-cycle of atomic layer deposition. These molecules and this surface are one of many combinations that were calculated for comparison, and need not be a working process.", "equation": "O–BMe₂* + NH₃ → O–BMe(NH₂)* + CH₄", "notation": "A star marks what is bound to the surface. The atoms before a grafted atom count the surface's hydrogens that its ligands have taken, and it may be bonded to more. Me is methyl.", "surface": "α-cristobalite SiO₂(101) with 4.9 single silanols per nm², carrying the product of O–H* + BMe₃ → O–BMe₂* + CH₄. Its B atom is bonded to one O of the face's own", "molecules": ["BMe₃, trimethylborane", "NH₃, ammonia", "CH₄, methane"], "series": [{"series": "on α-cristobalite SiO₂(101) with 4.9 single silanols per nm²: first MMe₃ binds at O–H and loses Me as CH₄; and in this step NH₃ replaces the grafted group's Me with NH₂, releasing CH₄", "what_changes": "the central atom M", "here": "B"}, {"series": "on α-cristobalite SiO₂(101) with 4.9 single silanols per nm²: first BL₃ binds at O–H and loses L as HL; and in this step NH₃ replaces the grafted group's L with NH₂, releasing HL", "what_changes": "the ligand L", "here": "Me"}, {"series": "on α-cristobalite SiO₂(101) with 4.9 single silanols per nm²: first BMe₃ binds at O–H and loses Me as CH₄; and in this step HY replaces the grafted group's Me with Y, releasing CH₄", "what_changes": "the molecule HY", "here": "NH₃"}], "method": {"slab": "The slab was cut from the bulk crystal, with two sheets of tetrahedra. Its lowest layers are held at the bulk's places, and their cut bonds are capped with H. Its top was annealed with the learned potential PET-MAD-S 1.6, and r²SCAN+rVV10 then chose among several forms. The cell has r²SCAN+rVV10's own lattice constants. For this record DFT relaxed all but the 40 held atoms of the slab's 120 (BSi₃₂C₂H₂₁O₆₄), in a periodic cell of 12.86 by 12.86 Å at 99° (1.63 nm²) that is 25 Å high. Any DFT that went into making the slab beforehand, as for its lattice constants, was done in our DFT code, another plane-wave PAW code.", "dft": "Plane-wave PAW DFT in VASP 6.6.1, with a cutoff of 500 eV, the Γ point alone, Gaussian smearing of 0.01 eV and a dipole correction. Each gas is one molecule in a box, at the same cutoff. The PAW datasets are VASP's B_GW, C_GW_new, H_GW, N_GW_new, O_GW_new and Si, whose projectors are applied in real space on slabs. Structures were converged on r²SCAN+rVV10's own forces, to 0.03 eV/Å unless a doubt says otherwise, by our optimiser, in which a learned potential only chooses the next point. Each energy is then a single point from a fresh start, with its total moment held at a whole number. Where a closed shell on a slab had orbitals that polarise easily, or a narrow gap, a start with opposed moments was tried too, and a triplet if that won, if the gap was narrow or, in r²SCAN+rVV10, if one atom had filled and empty levels close together. A molecule with a small gap was tried at other total moments. Other methods began from r²SCAN+rVV10's moments, and on a slab kept an open shell's total. The lowest state is given, and that search can miss a lower one. The values in HSE06-D3(BJ), rev-vdW-DF2 and RPBE are such single points on r²SCAN+rVV10's structures, and not those methods' own minima or saddles. RPBE has no dispersion term, so can put a state that dispersion binds, as it does a large adsorbed molecule, far too high. Short launches in RPBE start each run, seed its spins, and print the charges of r²SCAN+rVV10's orbitals, which they then hold still. Their energies and forces, of which VASP can warn, aren't used.", "search": "Paths were searched with the potential PET-MAD (PET-MAD-S 1.6, learned from r²SCAN without spin), with D3(BJ) added. From 6 choices of reacting atoms it relaxed 193 poses with the bonds half made, tried to climb from 18 of them to saddles, and drove the bonds from 20 other starts, and found 37 paths, repeats included. The choices were of these sorts: at the grafted B, with the molecule's hydrogen going straight to the Me; at the grafted B, with the molecule's proton passed on by an OH bonded to one Si. A second learned potential made 145 further searches for saddles and relaxed 200 poses of the adsorbed gas. The path that is given began as the second potential's proposal. 8 of the lowest paths were then tried in DFT. The record gives one that runs downhill from the gas if there is one, and otherwise the lowest, preferring those without side reactions. Each saddle has a negative curvature in DFT, and was followed down on both sides. A lower path, or another reaction altogether, may exist. Any barrier between the gas and the path's start wasn't searched for in DFT.", "clusters": "A value “on a cluster” is the slab's in HSE06-D3(BJ), plus the named method's less HSE06-D3(BJ)'s on C2H14BNO2Si, which is cut from each structure around the reacting atoms, with H on its 4 cut bonds. A gas is its own cluster. Those runs are PySCF's, all-electron and scalar-relativistic (X2C), with density fitting and no counterpoise correction. The functionals are in x2c-TZVPPall with added diffuse functions, and the VV10 and rVV10 terms are evaluated on densities that were converged without them. CCSD(T) is on restricted Hartree–Fock orbitals in x2c-TZVPPall, with a frozen core, and without the empty natural orbitals that MP2 and HSE06 hardly fill. MP2 adds those orbitals and the step to x2c-QZVPPall with diffuse functions, without extrapolating. Whatever the cluster leaves out, such as most of a molecule's binding by dispersion, stays the hybrid's. As a test of the cut, the change from r²SCAN+rVV10 to HSE06-D3(BJ) in the barrier differs by 0.04 eV between cluster and slab, or 3% of that value. In six other cases, ωB97M-V's values on a cluster lay a mean 0.07 eV (6%) from its values on the whole slab in our DFT code, mostly binding more, and 0.19 eV (25%) for one adsorption.", "zero_point_terms": "They are harmonic, from the vibrations of 17 atoms at and around the reacting bonds, with all the others held. Each is for r²SCAN+rVV10's own states, and needn't suit a method whose value is between others. DFT's are from central differences of 0.03 Å, which soften the turning of an X–H, so that a free H₂'s or HF's reads up to about 200i cm⁻¹. "}, "known_errors": ["This sort of step missed our check against measurements. Against 4 measured apparent activation energies, of silanes with silica's OH and of water with Al–CH₃, with zero-point terms added, r²SCAN+rVV10 was off by 0.27 eV on average (31% of their mean size), and too low in 2. On the same structures the error was 0.26 eV (30%) in HSE06-D3(BJ), 0.28 eV (33%) in rev-vdW-DF2, 0.48 eV (56%) in RPBE. Of 5 differences over 0.3 eV between those cases, r²SCAN+rVV10 had the right sign in 3, and was off by 0.45 eV (55%) on average. One reference was measured in supercritical CO₂, and one is our slope through two measured rates. No barrier of a metal precursor, or on a nitride, was checked. As a rough test of energies, one molecule's ligand exchanges in r²SCAN+rVV10 released this share of a whole cycle's measured heat, which includes the film's condensation: 72% for Al₂O₃. These checks, and any counts of repeated searches, are from calculations in our DFT code, another code. On our DFT code's structures for 81 cases, VASP's barriers and energies differed from that code's by a mean 0.016 eV in r²SCAN+rVV10 (1.4% of their mean size), by 0.009 eV or less in HSE06-D3(BJ) and RPBE (under 1%), and by 0.031 eV in rev-vdW-DF2 (3%). In the 38 quickest of 64 cases that were repeated whole, r²SCAN+rVV10's values differed by a median 0.013 eV (1%). But three of those searches ended with another path or site, and had values up to fourfold, or 1.5 eV, apart.", "In 97 random steps of this kind, searched with one potential, a second search with twice the tries found a path more than 0.1 eV lower, or one with no barrier, in 16, where barriers averaged 0.9 eV. Three slower ones hadn't ended, and neither search can find a mechanism that wasn't among its routes.", "In our DFT code, a finer k-mesh moved barriers and reaction energies by under 0.01 eV on average (under 1%), and by 0.17 eV at most.", "Energies are electronic ones, extrapolated to no smearing, with no zero-point, thermal or entropy terms and no spin–orbit coupling. They hold for this slab and coverage, and the slab's size wasn't varied for this case."], "reacting_bonds": {"site_and_mechanism": "at the grafted B, with the molecule's proton passed on by an OH bonded to one Si", "bonds_to_form": ["B112–N121", "H122–O104", "H108–C113"], "bonds_to_break": ["N121–H122", "O104–H108", "B112–C113"]}, "outcome": "One saddle was found on the path.", "values": [{"quantity": "barrier", "definition": "The energy of the saddle less that of the path's start.", "eV": {"r²SCAN+rVV10": 1.56, "CCSD(T) on a cluster": 1.87, "HSE06-D3(BJ)": 1.65, "rev-vdW-DF2": 1.48, "RPBE": 1.61, "ωB97M-V on a cluster": 1.77}, "agreement": "The slab's 3 methods with dispersion span 0.17 eV, or 11% of r²SCAN+rVV10's value.", "zero_point_term_to_add_eV": {"r²SCAN+rVV10": -0.11}}, {"quantity": "saddle's energy from the gas", "definition": "The energy of the saddle less that of the reactants apart. It's negative where the saddle lies below the gas's level.", "eV": {"r²SCAN+rVV10": 0.58, "CCSD(T) on a cluster": 0.86, "HSE06-D3(BJ)": 0.62, "rev-vdW-DF2": 0.51, "RPBE": 1.1, "ωB97M-V on a cluster": 0.8}, "agreement": "The slab's 3 methods with dispersion agree on the sign, and span 0.11 eV, or 19% of r²SCAN+rVV10's value. RPBE, without dispersion, has the same sign as r²SCAN+rVV10.", "zero_point_term_to_add_eV": {"r²SCAN+rVV10": 0.08}}, {"quantity": "reverse barrier", "definition": "The energy of the saddle less that of the path's end.", "eV": {"r²SCAN+rVV10": 2.04, "CCSD(T) on a cluster": 2.31, "HSE06-D3(BJ)": 2.11, "rev-vdW-DF2": 1.93, "RPBE": 2.26, "ωB97M-V on a cluster": 2.26}, "agreement": "The slab's 3 methods with dispersion span 0.18 eV, or 9% of r²SCAN+rVV10's value.", "zero_point_term_to_add_eV": {"r²SCAN+rVV10": 0.0}}, {"quantity": "adsorption energy", "definition": "The energy of the path's start less that of the reactants apart. It's negative where the gas binds. In that state B112–N121 formed already, though none of the step's bonds has parted. Only places near the reacting sites were searched.", "eV": {"r²SCAN+rVV10": -0.98, "CCSD(T) on a cluster": -1.01, "HSE06-D3(BJ)": -1.03, "rev-vdW-DF2": -0.97, "RPBE": -0.52, "ωB97M-V on a cluster": -0.98}, "agreement": "The slab's 3 methods with dispersion agree on the sign, and span 0.06 eV, or 6% of r²SCAN+rVV10's value. RPBE, without dispersion, has the same sign as r²SCAN+rVV10.", "zero_point_term_to_add_eV": {"r²SCAN+rVV10": 0.19}}, {"quantity": "reaction energy", "definition": "The energy of the products apart less that of the reactants apart. It's negative where the step releases energy. The surface after was relaxed from this path's end, and may not be in its lowest form.", "eV": {"r²SCAN+rVV10": -1.28, "CCSD(T) on a cluster": -1.26, "HSE06-D3(BJ)": -1.29, "rev-vdW-DF2": -1.24, "RPBE": -1.27, "ωB97M-V on a cluster": -1.28}, "agreement": "The slab's 3 methods with dispersion agree on the sign, and span 0.05 eV, or 4% of r²SCAN+rVV10's value. RPBE, without dispersion, has the same sign as r²SCAN+rVV10.", "zero_point_term_to_add_eV": {"r²SCAN+rVV10": 0.07}}, {"quantity": "reaction energy to the lowest product found", "definition": "The same equation's energy, to the lowest product of a separate search over sites and conformers, which a learned potential proposed and DFT relaxed. No path to that product was calculated. This case's series take this value. Its route or site, before it relaxed: at the grafted B, with the molecule's proton passed on by an OH bonded to one Si. In it O104 is bonded to H122 and Si81; B112 is bonded to O98, N121 and C113; N121 is bonded to H124, H123 and B112; H122 is bonded to O104.", "eV": {"r²SCAN+rVV10": -1.41, "HSE06-D3(BJ)": -1.39, "rev-vdW-DF2": -1.38, "RPBE": -1.31}, "agreement": "The slab's 3 methods with dispersion agree on the sign, and span 0.03 eV, or 2% of r²SCAN+rVV10's value. RPBE, without dispersion, has the same sign as r²SCAN+rVV10."}, {"quantity": "reaction energy before anything leaves", "definition": "The energy of the path's end less that of the reactants apart.", "eV": {"r²SCAN+rVV10": -1.47, "CCSD(T) on a cluster": -1.45, "HSE06-D3(BJ)": -1.48, "rev-vdW-DF2": -1.41, "RPBE": -1.16, "ωB97M-V on a cluster": -1.46}, "agreement": "The slab's 3 methods with dispersion agree on the sign, and span 0.07 eV, or 5% of r²SCAN+rVV10's value. RPBE, without dispersion, has the same sign as r²SCAN+rVV10.", "zero_point_term_to_add_eV": {"r²SCAN+rVV10": 0.08}}, {"quantity": "desorption energy of what leaves", "definition": "The energy of the products apart less that of the path's end. It includes the surface's relaxation afterwards, and no barrier to it was searched for.", "eV": {"r²SCAN+rVV10": 0.19, "CCSD(T) on a cluster": 0.19, "HSE06-D3(BJ)": 0.2, "rev-vdW-DF2": 0.17, "RPBE": -0.1, "ωB97M-V on a cluster": 0.19}, "agreement": "The slab's 3 methods with dispersion agree on the sign, and span 0.03 eV, or 16% of r²SCAN+rVV10's value. RPBE, without dispersion, has the opposite sign to r²SCAN+rVV10.", "zero_point_term_to_add_eV": {"r²SCAN+rVV10": -0.02}}], "rate_constants": {"about": "log₁₀ of rates in s⁻¹ over one saddle at one site, by harmonic transition-state theory. Each takes its method's energies, and r²SCAN+rVV10's quantum vibrations of the atoms that the zero-point terms cover, with those under 50 cm⁻¹ raised to that. The spread is that of the methods with dispersion. It isn't the whole error, since tunnelling, other paths, anharmonic motion and the other atoms' entropy are left out. None is given where a barrier is too low for the theory, or from a molecule that the method binds by under 3kT. They haven't been checked against measurements, and aren't rates of growth or etching.", "tables": [{"of": "From the gas over the saddle. It's for a free site and an ideal gas at 1 Torr, and holds while adsorbed molecules mostly desorb again. None is given where they would mostly fill the site.", "rates": [{"celsius": 100, "log10_per_second": {"r²SCAN+rVV10": -8.6, "CCSD(T) on a cluster": -12.4, "HSE06-D3(BJ)": -9.2, "rev-vdW-DF2": -7.7, "RPBE": -15.6, "ωB97M-V on a cluster": -11.5}, "spread_in_decades": 4.7}, {"celsius": 200, "log10_per_second": {"r²SCAN+rVV10": -6.9, "CCSD(T) on a cluster": -9.9, "HSE06-D3(BJ)": -7.4, "rev-vdW-DF2": -6.2, "RPBE": -12.5, "ωB97M-V on a cluster": -9.3}, "spread_in_decades": 3.7}, {"celsius": 300, "log10_per_second": {"r²SCAN+rVV10": -5.9, "CCSD(T) on a cluster": -8.3, "HSE06-D3(BJ)": -6.3, "rev-vdW-DF2": -5.3, "RPBE": -10.4, "ωB97M-V on a cluster": -7.8}, "spread_in_decades": 3.0}, {"celsius": 400, "log10_per_second": {"r²SCAN+rVV10": -5.1, "CCSD(T) on a cluster": -7.2, "HSE06-D3(BJ)": -5.4, "rev-vdW-DF2": -4.6, "RPBE": -9.0, "ωB97M-V on a cluster": -6.7}, "spread_in_decades": 2.6}]}, {"of": "From the path's start over the saddle. The molecule can desorb instead, so this doesn't rank gases by how readily they react.", "rates": [{"celsius": 100, "log10_per_second": {"r²SCAN+rVV10": -7.9, "CCSD(T) on a cluster": -12.1, "HSE06-D3(BJ)": -9.1, "rev-vdW-DF2": -6.8, "RPBE": -8.7, "ωB97M-V on a cluster": -10.8}, "spread_in_decades": 5.3}, {"celsius": 200, "log10_per_second": {"r²SCAN+rVV10": -3.8, "CCSD(T) on a cluster": -7.1, "HSE06-D3(BJ)": -4.8, "rev-vdW-DF2": -3.0, "RPBE": -4.4, "ωB97M-V on a cluster": -6.1}, "spread_in_decades": 4.1}, {"celsius": 300, "log10_per_second": {"r²SCAN+rVV10": -1.2, "CCSD(T) on a cluster": -3.9, "HSE06-D3(BJ)": -2.0, "rev-vdW-DF2": -0.5, "RPBE": -1.7, "ωB97M-V on a cluster": -3.1}, "spread_in_decades": 3.4}, {"celsius": 400, "log10_per_second": {"r²SCAN+rVV10": 0.7, "CCSD(T) on a cluster": -1.6, "HSE06-D3(BJ)": 0.0, "rev-vdW-DF2": 1.3, "RPBE": 0.3, "ωB97M-V on a cluster": -0.9}, "spread_in_decades": 2.9}]}, {"of": "Backwards from the path's end over the saddle. The molecule can desorb instead, so this doesn't rank gases by how readily they react.", "rates": [{"celsius": 100, "log10_per_second": {"r²SCAN+rVV10": -18.5, "CCSD(T) on a cluster": -22.1, "HSE06-D3(BJ)": -19.3, "rev-vdW-DF2": -16.9, "RPBE": null, "ωB97M-V on a cluster": -21.4}, "spread_in_decades": 5.2}, {"celsius": 200, "log10_per_second": {"r²SCAN+rVV10": -12.9, "CCSD(T) on a cluster": -15.8, "HSE06-D3(BJ)": -13.6, "rev-vdW-DF2": -11.6, "RPBE": null, "ωB97M-V on a cluster": -15.2}, "spread_in_decades": 4.2}, {"celsius": 300, "log10_per_second": {"r²SCAN+rVV10": -9.3, "CCSD(T) on a cluster": -11.7, "HSE06-D3(BJ)": -9.9, "rev-vdW-DF2": -8.3, "RPBE": null, "ωB97M-V on a cluster": -11.2}, "spread_in_decades": 3.4}, {"celsius": 400, "log10_per_second": {"r²SCAN+rVV10": -6.8, "CCSD(T) on a cluster": -8.8, "HSE06-D3(BJ)": -7.3, "rev-vdW-DF2": null, "RPBE": null, "ωB97M-V on a cluster": null}}]}]}, "notes": ["HSE06-D3(BJ)'s exact exchange is on VASP's coarser grid (PRECFOCK = Fast). "], "states": {"about": "All of these are r²SCAN+rVV10's, unless a key names another method. An atom's number is its place in the cell, and a bonded neighbour is any atom within about 1.3 times the sum of the covalent radii, which at a saddle can be a mere contact. Energies count from the surface before the step, with any arriving gas far away. An imaginary wavenumber is from DFT's curvature along a direction that the optimiser's model gave, so its size is roughly a lower limit. Stiff vibrations are the harmonic ones above 1300 cm⁻¹, of the atoms around the reacting bonds alone. A slab's gap and edges are those of the whole thin slab at its k-points, surface states and underside included, so they aren't the material's own. Where a molecule has no bound empty level, its LUMO is a state of its box. The dipole is the whole cell's, and is positive where its positive end is on top. Bader's charges are from VASP's smooth valence density, in basins that critic2 found, and in tests lay up to 0.23 e from those of our DFT code (about 6% of Si's, and 10% of H's). ", "in_order": [{"state": "the surface before the step", "is": "a minimum", "lengths_Å": {"H108–C113": 3.48, "O104–H108": 0.97, "B112–C113": 1.57}, "bonded_neighbours_Å": {"O104": "H108 0.97, Si81 1.62", "H108": "O104 0.97", "B112": "O98 1.38, C113 1.57, C117 1.57", "C113": "H115 1.09, H114 1.09, H116 1.10, B112 1.57"}, "bader_charges_e": {"O104": -1.49, "H108": 0.69, "B112": 2.13, "C113": -0.64}, "gap_eV": {"r²SCAN+rVV10": 5.89, "HSE06-D3(BJ)": 6.81}, "band_edges_from_the_vacuum_eV": {"r²SCAN+rVV10": {"highest_filled": -7.34, "lowest_empty": -1.45}, "HSE06-D3(BJ)": {"highest_filled": -8.09, "lowest_empty": -1.28}}, "dipole_e_Å": 0.01}, {"state": "the arriving gas", "is": "a molecule of NH₃", "lengths_Å": {"N121–H122": 1.01}, "stiff_vibrations_per_cm": [1663, 1665, 3449, 3570, 3574], "bonded_neighbours_Å": {"N121": "H123 1.01, H122 1.01, H124 1.01", "H122": "N121 1.01"}, "bader_charges_e": {"N121": -1.23, "H122": 0.41}, "homo_lumo_gap_eV": {"r²SCAN+rVV10": 6.21, "HSE06-D3(BJ)": 6.75}}, {"state": "the path's start", "is": "a minimum", "energy_eV": -0.98, "lengths_Å": {"B112–N121": 1.65, "H122–O104": 1.99, "H108–C113": 3.63, "N121–H122": 1.03, "O104–H108": 0.97, "B112–C113": 1.61}, "bonded_neighbours_Å": {"O104": "H108 0.97, Si81 1.63", "H108": "O104 0.97", "B112": "O98 1.47, C113 1.61, C117 1.62, N121 1.65", "C113": "H114 1.10, H115 1.10, H116 1.10, B112 1.61", "N121": "H124 1.02, H123 1.02, H122 1.03, B112 1.65", "H122": "N121 1.03"}, "bader_charges_e": {"O104": -1.49, "H108": 0.69, "B112": 2.14, "C113": -0.52, "N121": -1.41, "H122": 0.51, "sum over the atoms from the gas": 0.07}, "gap_eV": {"r²SCAN+rVV10": 4.94, "HSE06-D3(BJ)": 5.74}, "dipole_e_Å": 0.33}, {"state": "the saddle", "is": "a saddle", "energy_eV": 0.58, "lengths_Å": {"B112–N121": 1.59, "H122–O104": 1.61, "H108–C113": 1.24, "N121–H122": 1.06, "O104–H108": 1.45, "B112–C113": 1.9}, "angles_deg": {"H122–N121–B112": 106, "C113–B112–N121": 107, "N121–H122–O104": 151, "H108–O104–H122": 73, "O104–H108–C113": 162, "B112–C113–H108": 74}, "imaginary_wavenumber_per_cm": 765, "bonded_neighbours_Å": {"O104": "Si81 1.58", "H108": "C113 1.24", "B112": "O98 1.41, N121 1.59, C117 1.59, C113 1.90", "C113": "H115 1.09, H114 1.09, H116 1.11, H108 1.24, B112 1.90", "N121": "H124 1.01, H123 1.03, H122 1.06, B112 1.59", "H122": "N121 1.06"}, "bader_charges_e": {"O104": -1.5, "H108": 0.42, "B112": 2.14, "C113": -0.55, "N121": -1.52, "H122": 0.56}, "gap_eV": {"r²SCAN+rVV10": 5.39, "HSE06-D3(BJ)": 6.15}, "dipole_e_Å": 0.57}, {"state": "the path's end", "is": "a minimum", "energy_eV": -1.47, "lengths_Å": {"B112–N121": 1.42, "H122–O104": 0.98, "H108–C113": 1.09, "N121–H122": 1.97, "O104–H108": 6.46, "B112–C113": 5.59}, "bonded_neighbours_Å": {"O104": "H122 0.98, Si81 1.61", "H108": "C113 1.09", "B112": "O98 1.38, N121 1.42, C117 1.57", "C113": "H115 1.09, H108 1.09, H114 1.09, H116 1.09", "N121": "H124 1.01, H123 1.01, B112 1.42", "H122": "O104 0.98"}, "bader_charges_e": {"O104": -1.5, "H108": 0.03, "B112": 2.21, "C113": 0.03, "N121": -1.67, "H122": 0.67}, "gap_eV": {"r²SCAN+rVV10": 6.0, "HSE06-D3(BJ)": 6.78}, "dipole_e_Å": 0.39}, {"state": "the surface after the step", "is": "a minimum", "lengths_Å": {"B112–N121": 1.42, "H122–O104": 0.98, "N121–H122": 1.97}, "bonded_neighbours_Å": {"O104": "H122 0.98, Si81 1.61", "B112": "O98 1.38, N121 1.42, C117 1.56", "N121": "H124 1.01, H123 1.01, B112 1.42", "H122": "O104 0.98"}, "bader_charges_e": {"O104": -1.49, "B112": 2.21, "N121": -1.68, "H122": 0.67}, "gap_eV": {"r²SCAN+rVV10": 5.93, "HSE06-D3(BJ)": 6.72}, "band_edges_from_the_vacuum_eV": {"r²SCAN+rVV10": {"highest_filled": -7.15, "lowest_empty": -1.21}, "HSE06-D3(BJ)": {"highest_filled": -7.9, "lowest_empty": -1.18}}, "dipole_e_Å": 0.34}, {"state": "the leaving gas", "is": "a molecule of CH₄", "lengths_Å": {"H108–C113": 1.09}, "bonded_neighbours_Å": {"H108": "C113 1.09", "C113": "H115 1.09, H108 1.09, H114 1.09, H116 1.09"}, "bader_charges_e": {"H108": -0.05, "C113": 0.07}, "homo_lumo_gap_eV": {"r²SCAN+rVV10": 9.68, "HSE06-D3(BJ)": 10.15}}]}, "structures": {"about": "Positions in Å of the reacting groups and the atoms that hold them, with the vacuum along +z. The slab is periodic in its plane, so two bonded atoms may be printed a cell apart. The minima and saddles are r²SCAN+rVV10's.", "the path's start": "Si81 5.04 12.22 12.75; O98 1.24 11.44 13.71; O104 4.86 11.49 14.20; H108 4.89 10.52 14.19; B112 1.20 11.27 15.18; C113 1.65 9.81 15.66; H114 0.93 9.05 15.33; H115 1.71 9.72 16.75; H116 2.63 9.50 15.26; C117 -0.21 11.78 15.79; N121 2.37 12.34 15.64; H122 3.27 12.05 15.26; H123 2.16 13.27 15.25; H124 2.45 12.42 16.65", "the saddle": "Si81 5.01 12.27 12.86; O98 1.43 11.36 13.78; O104 4.71 11.65 14.28; H108 3.67 10.74 14.73; B112 1.84 11.30 15.12; C113 3.06 9.87 15.37; H114 2.24 9.21 15.09; H115 3.22 9.88 16.45; H116 3.92 9.31 14.94; C117 0.70 11.00 16.19; N121 2.63 12.64 15.46; H122 3.59 12.54 15.03; H123 2.15 13.44 15.04; H124 2.72 12.80 16.46", "the path's end": "Si81 5.08 12.29 12.82; O98 1.32 11.27 13.77; O104 4.93 11.62 14.27; H108 2.67 5.57 14.48; B112 1.89 11.01 15.00; C113 2.47 5.47 15.54; H114 1.72 6.20 15.84; H115 3.39 5.66 16.10; H116 2.13 4.46 15.76; C117 2.03 9.54 15.54; N121 2.40 12.14 15.68; H122 4.13 11.84 14.80; H123 2.21 13.08 15.33; H124 2.68 12.10 16.64"}, "run_times": ["search for the lowest product with the learned potential PET-MAD and D3(BJ), 2 runs (124 to 125 atoms): 411 to 473 s each on 16 vCPUs (Intel Xeon).", "first guesses at the step's saddles with the learned potential PET-MAD and D3(BJ), 2 runs (124 to 125 atoms): 272 to 500 s each on 16 vCPUs (AMD EPYC, Intel Xeon).", "relaxations with a learned potential, and not DFT, 3 runs (119 to 124 atoms): 15 to 37 s each on one shared H100.", "checks of the proposed structures with the learned potential PET-MAD and D3(BJ), 3 runs (124 to 125 atoms): 42 to 246 s each on 8 vCPUs (AMD EPYC, Intel Xeon).", "search for the step's paths with the learned potential PET-MAD and D3(BJ) (124 atoms): 4,048 s on 16 vCPUs (AMD EPYC).", "searches for saddles and their ends with a learned potential, and not DFT, 3 runs (124 atoms): 23 to 132 s each on one shared H100.", "single points of a molecule or a capped cluster in HSE06-D3(BJ), ωB97M-V, r²SCAN+rVV10, in a triple-zeta basis, in PySCF, 7 runs (4 to 21 atoms): 7 to 137 s each on 8 vCPUs (AMD EPYC, Intel Xeon).", "CCSD(T) of a molecule or a capped cluster in a triple-zeta basis, with MP2 in a quadruple-zeta one, in PySCF, 4 runs (4 to 17 atoms): 7 to 154 s each on 8 vCPUs (AMD EPYC, Intel Xeon).", "CCSD(T) of a molecule or a capped cluster in a triple-zeta basis, with MP2 in a quadruple-zeta one, in PySCF, 3 runs (21 atoms): 265 to 350 s each on 16 vCPUs (AMD EPYC, Intel Xeon)."]}